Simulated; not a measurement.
{"material": "amorphous Nb₀.₆Sc₀.₄O₁.₈N₀.₂ on InAs", "family": "amorphous insulators on silicon, germanium and other cubic channels", "design": {"channel": "InAs", "host": "Nb", "guest": "Sc", "share": 0.4, "nitrogen": 0.1}, "what": "one periodic stack of amorphous Nb₀.₆Sc₀.₄O₁.₈N₀.₂ and InAs(001), with two interfaces", "formula": "In48Nb30Sc20As40N12O99", "method": "A stack is periodic, with two abrupt interfaces on InAs(001), and has no native oxide, interlayer, hydrogen or fixed charge. Both of the channel's faces end in In. The insulator has just enough extra anions to take the electrons of the faces' cut bonds. The insulator was melted and quenched between the faces by the learned potential PET-MAD, with every mass set to 25 u, under restraints that keep the channel whole, its back bonds free of anions, the anions apart and the film unpolarised. Then r²SCAN relaxed it for up to about eight steps at one k-point, with the channel's inner planes held, and lined up the two sides by the potentials at their atoms. The insulator's edges are medians over 6 cells of the glass alone, which PET-MAD quenched and r²SCAN relaxed. They are from PBE0 with 1/ε∞ of exact exchange, in one snapshot of PET-MAD's zero-point and 300 K vibrations. The channel's edges are HSE06's at r²SCAN's lattice, with the valence edge raised as spin–orbit coupling raises r²SCAN's. The code is our DFT code, but for the channel's lattice and spin–orbit shift and the glass's ε∞, which are VASP's.", "check_against_measurements": {"summary": "This method failed its check, against internal photoemission from one group on 12 channels and photoemission from seven groups on silicon. Between channels, a change in the insulator's conduction edge over the channel's valence edge was 0.68 eV off (root mean square), where 0.5 was allowed and predicting no change gives 0.70. A change of insulator was 0.69 eV off for electrons, against 0.64, and 0.87 for holes, against 0.92. Without silica, both were about twice as far off as predicting no change. Against internal photoemission, the conduction edges of insulators other than silica lay 0.5 eV too low on silicon, on average, and 0.5 eV too high on germanium. Barriers for holes were 0.7 eV too high on average, and Al₂O₃'s and HfO₂'s on silicon 0.9 to 2.3 eV too high. Nine of the alloy channels weren't compared, SiGe among them. The channel's gap, which the barrier for electrons subtracts, is unchecked, as are the density, the permittivity and the bonds.", "properties": {}}, "caveats": ["The potential feels no long-range field, and it sets where the ions near the interface end up, and so the interface's dipole. Melting eight pairs again in r²SCAN moved their mean barriers by up to 0.7 eV, and the standard errors leave that out.", "A stack has a gap if r²SCAN gives it over 0.3 eV at its one k-point. The others are averaged in, and the mean is unsound if they are the majority.", "By our own rule, a cell is partly crystallised if its cations' strongest Bragg peak is over half a perfect crystal's. Glassy ones have 0.15 to 0.4 of it, and some lie between.", "The hybrid's gaps of these glasses can miss those of real films by about 2 eV either way. Silica's is 9.9 eV against a measured 8.9 (Afanas'ev and Stesmans, 2000)."], "this_stack": {"electron_barrier_ev": 2.391, "hole_barrier_ev": 2.139, "r2scan_gap_at_one_k_point_ev": 1.123}, "mean_of_all_stacks": {"electron_barrier_ev": 2.136, "hole_barrier_ev": 2.397, "percent_with_a_gap": 100.0}, "partly_crystallised": false, "strongest_bragg_peak_of_the_cations": 0.276, "mean_atom_of_the_channel_faces": {"bonds_to_insulator_anions": 2.25, "bonds_to_insulator_cations": 0.062, "bonds_along_the_face": 0.0, "share_with_under_four_bonds": 0.062}, "largest_force_left_ev_angstrom": 0.196, "quench_ps": 14.1, "structure_from_learned_potential": {"lattice_angstrom": [[12.219, 0.0, 0.0], [0.0, 12.219, 0.0], [0.0, 0.0, 34.68]], "sites_fractional": [["In", 0.0365, 0.0892, 0.4471], ["In", 0.2675, 0.2819, 0.4417], ["In", 0.0111, 0.5139, 0.4327], ["In", 0.256, 0.7418, 0.4457], ["In", 0.4652, 0.9756, 0.4279], ["In", 0.764, 0.3224, 0.4439], ["In", 0.4535, 0.5296, 0.4493], ["In", 0.7218, 0.7068, 0.4353], ["As", 0.1295, 0.3777, 0.3936], ["As", 0.365, 0.1369, 0.3948], ["As", 0.1243, 0.8945, 0.4083], ["As", 0.3627, 0.6343, 0.3915], ["As", 0.6073, 0.4024, 0.4007], ["As", 0.8673, 0.1536, 0.4042], ["As", 0.6303, 0.8715, 0.3959], ["As", 0.8749, 0.6285, 0.39], ["In", 0.9992, 0.2509, 0.3523], ["In", 0.2435, 0.9981, 0.3536], ["In", 0.0083, 0.7662, 0.3547], ["In", 0.25, 0.5009, 0.3495], ["In", 0.5071, 0.2572, 0.354], ["In", 0.7554, 0.0055, 0.3544], ["In", 0.5029, 0.7512, 0.3511], ["In", 0.7441, 0.4965, 0.3512], ["As", 0.125, 0.125, 0.3083], ["As", 0.375, 0.375, 0.3083], ["As", 0.125, 0.625, 0.3083], ["As", 0.375, 0.875, 0.3083], ["As", 0.625, 0.125, 0.3083], ["As", 0.875, 0.375, 0.3083], ["As", 0.625, 0.625, 0.3083], ["As", 0.875, 0.875, 0.3083], ["In", 0.0, 0.0, 0.2642], ["In", 0.25, 0.25, 0.2642], ["In", 0.0, 0.5, 0.2642], ["In", 0.25, 0.75, 0.2642], ["In", 0.5, 0.0, 0.2642], ["In", 0.75, 0.25, 0.2642], ["In", 0.5, 0.5, 0.2642], ["In", 0.75, 0.75, 0.2642], ["As", 0.125, 0.375, 0.2202], ["As", 0.375, 0.125, 0.2202], ["As", 0.125, 0.875, 0.2202], ["As", 0.375, 0.625, 0.2202], ["As", 0.625, 0.375, 0.2202], ["As", 0.875, 0.125, 0.2202], ["As", 0.625, 0.875, 0.2202], ["As", 0.875, 0.625, 0.2202], ["In", 0.0, 0.25, 0.1762], ["In", 0.25, 0.0, 0.1762], ["In", 0.0, 0.75, 0.1762], ["In", 0.25, 0.5, 0.1762], ["In", 0.5, 0.25, 0.1762], ["In", 0.75, 0.0, 0.1762], ["In", 0.5, 0.75, 0.1762], ["In", 0.75, 0.5, 0.1762], ["As", 0.125, 0.125, 0.1321], ["As", 0.375, 0.375, 0.1321], ["As", 0.125, 0.625, 0.1321], ["As", 0.375, 0.875, 0.1321], ["As", 0.625, 0.125, 0.1321], ["As", 0.875, 0.375, 0.1321], ["As", 0.625, 0.625, 0.1321], ["As", 0.875, 0.875, 0.1321], ["In", 0.989, 0.0109, 0.0877], ["In", 0.2497, 0.2493, 0.0867], ["In", 0.002, 0.4993, 0.0871], ["In", 0.249, 0.7467, 0.087], ["In", 0.4904, 0.0104, 0.0892], ["In", 0.753, 0.2498, 0.0848], ["In", 0.4985, 0.5012, 0.089], ["In", 0.7442, 0.756, 0.0898], ["As", 0.1277, 0.375, 0.0408], ["As", 0.3732, 0.1268, 0.0398], ["As", 0.115, 0.8802, 0.045], ["As", 0.3869, 0.6326, 0.0441], ["As", 0.6184, 0.3776, 0.0421], ["As", 0.8655, 0.1191, 0.0361], ["As", 0.6204, 0.8893, 0.0488], ["As", 0.866, 0.6276, 0.0451], ["In", 0.0219, 0.2268, 0.9983], ["In", 0.2523, 0.9854, 0.9993], ["In", 0.9428, 0.801, 0.0103], ["In", 0.2916, 0.4773, 0.0054], ["In", 0.4983, 0.2553, 0.9939], ["In", 0.7022, 0.0041, 0.9907], ["In", 0.5023, 0.7793, 0.9994], ["In", 0.7037, 0.5424, 0.0046], ["O", 0.2907, 0.4701, 0.7272], ["Sc", 0.604, 0.8472, 0.81], ["O", 0.8142, 0.6786, 0.486], ["N", 0.9454, 0.1199, 0.6017], ["O", 0.1423, 0.2002, 0.4737], ["O", 0.3552, 0.848, 0.9812], ["O", 0.5969, 0.5864, 0.6014], ["O", 0.4709, 0.4936, 0.5374], ["O", 0.3659, 0.6504, 0.4885], ["O", 0.3514, 0.4038, 0.4709], ["O", 0.6695, 0.4957, 0.6752], ["Nb", 0.5311, 0.6596, 0.8748], ["Nb", 0.7355, 0.4647, 0.906], ["Sc", 0.1373, 0.4781, 0.7541], ["N", 0.5811, 0.0929, 0.5531], ["Nb", 0.5524, 0.9114, 0.9019], ["Sc", 0.3859, 0.0646, 0.8608], ["Nb", 0.2729, 0.9901, 0.7651], ["Nb", 0.1507, 0.8689, 0.8437], ["Nb", 0.8724, 0.1137, 0.5544], ["O", 0.4361, 0.4465, 0.6658], ["O", 0.4668, 0.7344, 0.5497], ["Nb", 0.6526, 0.9335, 0.5643], ["O", 0.7768, 0.6952, 0.6714], ["O", 0.9471, 0.3935, 0.6512], ["O", 0.7115, 0.4919, 0.5282], ["O", 0.1098, 0.326, 0.7221], ["Nb", 0.6326, 0.1782, 0.912], ["O", 0.796, 0.9831, 0.5449], ["Nb", 0.125, 0.0629, 0.9199], ["Nb", 0.9702, 0.0637, 0.6524], ["O", 0.0647, 0.2032, 0.6596], ["Sc", 0.7322, 0.7541, 0.941], ["Sc", 0.3076, 0.8291, 0.9243], ["O", 0.4873, 0.5418, 0.7339], ["N", 0.6952, 0.8117, 0.5981], ["O", 0.5372, 0.2986, 0.7028], ["Nb", 0.4122, 0.0239, 0.6233], ["O", 0.4463, 0.5345, 0.8893], ["O", 0.6075, 0.881, 0.9551], ["N", 0.2259, 0.6496, 0.7606], ["O", 0.9516, 0.6181, 0.6329], ["O", 0.4052, 0.9653, 0.9094], ["O", 0.5792, 0.6522, 0.4623], ["O", 0.7755, 0.545, 0.949], ["O", 0.0237, 0.5899, 0.7724], ["O", 0.8218, 0.8562, 0.9749], ["O", 0.8477, 0.7249, 0.897], ["O", 0.6688, 0.2649, 0.4897], ["O", 0.5824, 0.8997, 0.7564], ["O", 0.1889, 0.1193, 0.7538], ["Nb", 0.633, 0.1864, 0.5932], ["O", 0.9695, 0.1581, 0.5125], ["O", 0.1401, 0.8619, 0.7826], ["N", 0.2793, 0.8988, 0.7227], ["O", 0.1848, 0.9348, 0.9435], ["Nb", 0.0758, 0.2849, 0.5241], ["O", 0.7063, 0.0462, 0.616], ["O", 0.6616, 0.5663, 0.8748], ["O", 0.3111, 0.9131, 0.6388], ["O", 0.7166, 0.2492, 0.6459], ["O", 0.318, 0.1306, 0.6594], ["O", 0.5218, 0.945, 0.8465], ["Sc", 0.8299, 0.535, 0.661], ["O", 0.3701, 0.6229, 0.6024], ["O", 0.2768, 0.6406, 0.6766], ["O", 0.624, 0.1136, 0.7132], ["O", 0.1412, 0.1225, 0.9738], ["Nb", 0.3043, 0.2483, 0.777], ["O", 0.4662, 0.9789, 0.6844], ["Sc", 0.1239, 0.578, 0.5152], ["Nb", 0.5999, 0.4769, 0.5661], ["O", 0.6415, 0.7806, 0.8885], ["Sc", 0.4976, 0.7665, 0.4935], ["Nb", 0.3374, 0.6324, 0.7248], ["O", 0.5016, 0.1706, 0.8847], ["O", 0.899, 0.911, 0.6444], ["O", 0.5712, 0.7544, 0.6648], ["O", 0.3317, 0.2559, 0.7196], ["N", 0.3976, 0.3767, 0.9666], ["O", 0.3967, 0.0837, 0.7579], ["Nb", 0.5429, 0.8685, 0.7067], ["O", 0.0082, 0.7815, 0.8336], ["N", 0.8603, 0.1084, 0.6854], ["O", 0.0938, 0.4121, 0.4976], ["O", 0.5251, 0.14, 0.6384], ["O", 0.1983, 0.3444, 0.7966], ["Nb", 0.5586, 0.1684, 0.5037], ["O", 0.6424, 0.3506, 0.9179], ["N", 0.7718, 0.2236, 0.5663], ["O", 0.1382, 0.7898, 0.6352], ["Nb", 0.4332, 0.3991, 0.7222], ["O", 0.2535, 0.3811, 0.8916], ["O", 0.6231, 0.6714, 0.9767], ["Sc", 0.9786, 0.5009, 0.5952], ["Nb", 0.086, 0.7343, 0.7582], ["O", 0.456, 0.7443, 0.7235], ["N", 0.8732, 0.4475, 0.4674], ["N", 0.2248, 0.7829, 0.8749], ["Nb", 0.3383, 0.6373, 0.5483], ["O", 0.234, 0.1367, 0.8916], ["Nb", 0.7115, 0.0975, 0.6717], ["Sc", 0.3506, 0.3693, 0.5325], ["O", 0.2536, 0.5033, 0.5409], ["O", 0.3207, 0.1874, 0.826], ["O", 0.8143, 0.4559, 0.6037], ["N", 0.6149, 0.1487, 0.9655], ["O", 0.6102, 0.8713, 0.5195], ["Nb", 0.7676, 0.8283, 0.6465], ["O", 0.698, 0.6741, 0.7481], ["O", 0.2078, 0.7066, 0.541], ["O", 0.9217, 0.7618, 0.7509], ["Sc", 0.6124, 0.6263, 0.7027], ["O", 0.5194, 0.7074, 0.8256], ["Nb", 0.1949, 0.8794, 0.6733], ["Sc", 0.0984, 0.6474, 0.6572], ["Sc", 0.2705, 0.2335, 0.6082], ["Sc", 0.1906, 0.1741, 0.6954], ["O", 0.1349, 0.505, 0.6248], ["Nb", 0.8639, 0.7434, 0.8447], ["O", 0.0993, 0.7643, 0.7055], ["O", 0.2273, 0.3355, 0.6539], ["O", 0.6894, 0.9246, 0.682], ["N", 0.5815, 0.3413, 0.5918], ["O", 0.8592, 0.4053, 0.8852], ["O", 0.5075, 0.9174, 0.5988], ["O", 0.4258, 0.2344, 0.51], ["O", 0.0838, 0.9746, 0.8754], ["Sc", 0.5871, 0.3747, 0.6533], ["O", 0.2817, 0.9647, 0.8228], ["O", 0.0374, 0.2663, 0.8667], ["Sc", 0.5237, 0.737, 0.6064], ["O", 0.8597, 0.5302, 0.7201], ["O", 0.1108, 0.0079, 0.6771], ["O", 0.5559, 0.064, 0.467], ["O", 0.8351, 0.6169, 0.8146], ["O", 0.4513, 0.7556, 0.9083], ["Sc", 0.1952, 0.2743, 0.8565], ["Nb", 0.8423, 0.5455, 0.5075], ["O", 0.3924, 0.8546, 0.4608], ["Nb", 0.0894, 0.3857, 0.6729], ["O", 0.7839, 0.1983, 0.893], ["O", 0.9895, 0.3364, 0.5669], ["O", 0.2672, 0.5626, 0.9495], ["O", 0.7627, 0.8391, 0.8238], ["O", 0.1188, 0.6281, 0.4615], ["Nb", 0.9246, 0.257, 0.9029], ["Nb", 0.8444, 0.6331, 0.7581], ["O", 0.0861, 0.5222, 0.6993], ["O", 0.3527, 0.362, 0.5929], ["O", 0.2049, 0.2631, 0.5507], ["O", 0.6589, 0.0212, 0.9017], ["Nb", 0.3464, 0.4595, 0.9234], ["O", 0.9709, 0.5671, 0.5402], ["O", 0.952, 0.3116, 0.9517], ["Sc", 0.4594, 0.1433, 0.7027], ["Sc", 0.3096, 0.4841, 0.6296], ["Sc", 0.8583, 0.2988, 0.6124], ["O", 0.3439, 0.0984, 0.5853], ["O", 0.9798, 0.1143, 0.9214], ["O", 0.4268, 0.3413, 0.7757]]}, "structure_after_r2scan": {"lattice_angstrom": [[12.219, 0.0, 0.0], [0.0, 12.219, 0.0], [0.0, 0.0, 34.68]], "sites_fractional": [["In", 0.0446, 0.0603, 0.4456], ["In", 0.2662, 0.2662, 0.4382], ["In", 0.0108, 0.5073, 0.4313], ["In", 0.2645, 0.7168, 0.4489], ["In", 0.4635, 0.9511, 0.4315], ["In", 0.7795, 0.2996, 0.4428], ["In", 0.4605, 0.5083, 0.4517], ["In", 0.725, 0.6953, 0.4413], ["As", 0.1302, 0.371, 0.3927], ["As", 0.3754, 0.1208, 0.3963], ["As", 0.1331, 0.8792, 0.4086], ["As", 0.3718, 0.6188, 0.3933], ["As", 0.616, 0.389, 0.4034], ["As", 0.8779, 0.136, 0.4029], ["As", 0.6322, 0.8577, 0.3977], ["As", 0.8744, 0.628, 0.3917], ["In", 0.9973, 0.2466, 0.352], ["In", 0.2445, 0.9965, 0.3541], ["In", 0.0079, 0.7641, 0.3552], ["In", 0.2491, 0.4993, 0.35], ["In", 0.5074, 0.2536, 0.3551], ["In", 0.751, 0.9994, 0.3554], ["In", 0.5006, 0.7465, 0.352], ["In", 0.7433, 0.4952, 0.3528], ["As", 0.125, 0.125, 0.3083], ["As", 0.375, 0.375, 0.3083], ["As", 0.125, 0.625, 0.3083], ["As", 0.375, 0.875, 0.3083], ["As", 0.625, 0.125, 0.3083], ["As", 0.875, 0.375, 0.3083], ["As", 0.625, 0.625, 0.3083], ["As", 0.875, 0.875, 0.3083], ["In", 0.0, 0.0, 0.2642], ["In", 0.25, 0.25, 0.2642], ["In", 0.0, 0.5, 0.2642], ["In", 0.25, 0.75, 0.2642], ["In", 0.5, 0.0, 0.2642], ["In", 0.75, 0.25, 0.2642], ["In", 0.5, 0.5, 0.2642], ["In", 0.75, 0.75, 0.2642], ["As", 0.125, 0.375, 0.2202], ["As", 0.375, 0.125, 0.2202], ["As", 0.125, 0.875, 0.2202], ["As", 0.375, 0.625, 0.2202], ["As", 0.625, 0.375, 0.2202], ["As", 0.875, 0.125, 0.2202], ["As", 0.625, 0.875, 0.2202], ["As", 0.875, 0.625, 0.2202], ["In", 0.0, 0.25, 0.1762], ["In", 0.25, 0.0, 0.1762], ["In", 0.0, 0.75, 0.1762], ["In", 0.25, 0.5, 0.1762], ["In", 0.5, 0.25, 0.1762], ["In", 0.75, 0.0, 0.1762], ["In", 0.5, 0.75, 0.1762], ["In", 0.75, 0.5, 0.1762], ["As", 0.125, 0.125, 0.1321], ["As", 0.375, 0.375, 0.1321], ["As", 0.125, 0.625, 0.1321], ["As", 0.375, 0.875, 0.1321], ["As", 0.625, 0.125, 0.1321], ["As", 0.875, 0.375, 0.1321], ["As", 0.625, 0.625, 0.1321], ["As", 0.875, 0.875, 0.1321], ["In", 0.9913, 0.0086, 0.0872], ["In", 0.2516, 0.2477, 0.0863], ["In", 0.004, 0.4971, 0.0867], ["In", 0.2522, 0.7443, 0.0863], ["In", 0.4944, 0.0063, 0.0885], ["In", 0.7551, 0.2481, 0.0845], ["In", 0.4995, 0.4996, 0.0885], ["In", 0.7487, 0.7522, 0.089], ["As", 0.1297, 0.3718, 0.0403], ["As", 0.3769, 0.1246, 0.0401], ["As", 0.1191, 0.8784, 0.0448], ["As", 0.3914, 0.6314, 0.0422], ["As", 0.6188, 0.374, 0.0428], ["As", 0.8693, 0.1181, 0.0355], ["As", 0.6258, 0.8858, 0.0483], ["As", 0.873, 0.6278, 0.0432], ["In", 0.032, 0.2186, 0.997], ["In", 0.258, 0.9825, 0.9992], ["In", 0.9471, 0.8047, 0.0087], ["In", 0.2936, 0.4733, 0.0051], ["In", 0.501, 0.2509, 0.9929], ["In", 0.7052, 0.004, 0.9899], ["In", 0.5123, 0.7761, 0.9968], ["In", 0.7099, 0.5363, 0.0053], ["O", 0.3168, 0.4488, 0.7141], ["Sc", 0.6228, 0.8297, 0.8154], ["O", 0.8227, 0.6514, 0.4896], ["N", 0.9874, 0.0657, 0.6013], ["O", 0.1536, 0.1704, 0.4697], ["O", 0.3609, 0.8447, 0.9825], ["O", 0.6134, 0.5442, 0.6031], ["O", 0.485, 0.4552, 0.5391], ["O", 0.3704, 0.6187, 0.492], ["O", 0.3597, 0.3751, 0.4701], ["O", 0.7072, 0.4417, 0.6747], ["Nb", 0.5372, 0.6513, 0.8782], ["Nb", 0.7353, 0.4418, 0.9054], ["Sc", 0.1671, 0.4604, 0.754], ["N", 0.6175, 0.0525, 0.5538], ["Nb", 0.5509, 0.9085, 0.9008], ["Sc", 0.3827, 0.0541, 0.8581], ["Nb", 0.2963, 0.9513, 0.7652], ["Nb", 0.1617, 0.8458, 0.8456], ["Nb", 0.9052, 0.0646, 0.5556], ["O", 0.466, 0.379, 0.663], ["O", 0.4731, 0.6933, 0.5563], ["Nb", 0.6856, 0.8901, 0.5656], ["O", 0.8058, 0.6429, 0.6707], ["O", 0.9696, 0.3343, 0.6632], ["O", 0.7296, 0.4547, 0.5322], ["O", 0.1647, 0.2822, 0.725], ["Nb", 0.6357, 0.1637, 0.9099], ["O", 0.8266, 0.9347, 0.5445], ["Nb", 0.1351, 0.0557, 0.9185], ["Nb", 0.0058, 0.0067, 0.6524], ["O", 0.0821, 0.1539, 0.6648], ["Sc", 0.7356, 0.7665, 0.9399], ["Sc", 0.3118, 0.8199, 0.9259], ["O", 0.5175, 0.5044, 0.7279], ["N", 0.7258, 0.7646, 0.5994], ["O", 0.5689, 0.26, 0.7103], ["Nb", 0.447, 0.9797, 0.6245], ["O", 0.4498, 0.5293, 0.8921], ["O", 0.6069, 0.8812, 0.9552], ["N", 0.2522, 0.6155, 0.7587], ["O", 0.9827, 0.5669, 0.6338], ["O", 0.4007, 0.9543, 0.9069], ["O", 0.5832, 0.6332, 0.4659], ["O", 0.7719, 0.473, 0.9546], ["O", 0.0494, 0.5662, 0.7724], ["O", 0.8258, 0.8667, 0.9747], ["O", 0.8515, 0.707, 0.9027], ["O", 0.7088, 0.2162, 0.4885], ["O", 0.6196, 0.8669, 0.7595], ["O", 0.2137, 0.081, 0.7503], ["Nb", 0.6675, 0.1439, 0.5948], ["O", 0.9934, 0.1152, 0.512], ["O", 0.157, 0.8249, 0.7859], ["N", 0.2883, 0.8589, 0.7235], ["O", 0.1902, 0.9286, 0.9445], ["Nb", 0.0989, 0.2423, 0.523], ["O", 0.7393, 0.9968, 0.6167], ["O", 0.6705, 0.5674, 0.8821], ["O", 0.3543, 0.8578, 0.6375], ["O", 0.7535, 0.199, 0.6478], ["O", 0.351, 0.0772, 0.6566], ["O", 0.5287, 0.9351, 0.8459], ["Sc", 0.8695, 0.4803, 0.6654], ["O", 0.3693, 0.5594, 0.6064], ["O", 0.3047, 0.654, 0.6789], ["O", 0.6578, 0.0696, 0.7139], ["O", 0.1543, 0.1191, 0.9727], ["Nb", 0.2844, 0.23, 0.7694], ["O", 0.5022, 0.9331, 0.6863], ["Sc", 0.1422, 0.5373, 0.5144], ["Nb", 0.6132, 0.4352, 0.568], ["O", 0.645, 0.7825, 0.8867], ["Sc", 0.4984, 0.7382, 0.4998], ["Nb", 0.3674, 0.6053, 0.7239], ["O", 0.5057, 0.1477, 0.8818], ["O", 0.9343, 0.8558, 0.6437], ["O", 0.5945, 0.7037, 0.6687], ["O", 0.3605, 0.2095, 0.7173], ["N", 0.399, 0.3717, 0.9668], ["O", 0.4271, 0.0245, 0.7561], ["Nb", 0.5775, 0.8249, 0.7113], ["O", 0.0168, 0.7632, 0.842], ["N", 0.8923, 0.0464, 0.6862], ["O", 0.1093, 0.3715, 0.4977], ["O", 0.5608, 0.0972, 0.6398], ["O", 0.1958, 0.3357, 0.7958], ["Nb", 0.5926, 0.1302, 0.5047], ["O", 0.6327, 0.3313, 0.9074], ["N", 0.8109, 0.1765, 0.57], ["O", 0.162, 0.7416, 0.6321], ["Nb", 0.4566, 0.3612, 0.7212], ["O", 0.2635, 0.3693, 0.8886], ["O", 0.6431, 0.6679, 0.9744], ["Sc", 0.0076, 0.4541, 0.5936], ["Nb", 0.1098, 0.7061, 0.7556], ["O", 0.4772, 0.7189, 0.7314], ["N", 0.8837, 0.4277, 0.4668], ["N", 0.2349, 0.7606, 0.8774], ["Nb", 0.3474, 0.5936, 0.5544], ["O", 0.2452, 0.129, 0.8894], ["Nb", 0.7454, 0.0451, 0.6726], ["Sc", 0.3686, 0.3303, 0.5294], ["O", 0.2666, 0.4589, 0.5418], ["O", 0.3083, 0.1654, 0.8179], ["O", 0.8613, 0.4002, 0.6079], ["N", 0.6145, 0.1431, 0.964], ["O", 0.6284, 0.8265, 0.5228], ["Nb", 0.8022, 0.7786, 0.6474], ["O", 0.7254, 0.6481, 0.7483], ["O", 0.2155, 0.6602, 0.5465], ["O", 0.9463, 0.7354, 0.7524], ["Sc", 0.6595, 0.5771, 0.7017], ["O", 0.5289, 0.6932, 0.8283], ["Nb", 0.2355, 0.8192, 0.6701], ["Sc", 0.1254, 0.6004, 0.6573], ["Sc", 0.2964, 0.175, 0.6019], ["Sc", 0.2248, 0.1198, 0.6907], ["O", 0.1611, 0.4458, 0.6305], ["Nb", 0.8761, 0.7177, 0.85], ["O", 0.1123, 0.7206, 0.7024], ["O", 0.2463, 0.2676, 0.6501], ["O", 0.7233, 0.8722, 0.6828], ["N", 0.6154, 0.297, 0.5938], ["O", 0.8605, 0.3873, 0.8837], ["O", 0.5459, 0.8754, 0.6003], ["O", 0.47, 0.212, 0.5109], ["O", 0.1027, 0.9615, 0.8753], ["Sc", 0.623, 0.3173, 0.6571], ["O", 0.2929, 0.9396, 0.8237], ["O", 0.045, 0.2488, 0.8655], ["Sc", 0.5592, 0.7031, 0.6102], ["O", 0.8765, 0.4974, 0.7256], ["O", 0.1499, 0.9553, 0.6702], ["O", 0.5686, 0.0245, 0.4696], ["O", 0.8566, 0.5919, 0.8179], ["O", 0.4625, 0.7506, 0.9129], ["Sc", 0.2013, 0.2632, 0.8533], ["Nb", 0.8546, 0.5167, 0.5092], ["O", 0.3944, 0.8302, 0.4661], ["Nb", 0.1184, 0.3355, 0.6753], ["O", 0.7919, 0.1829, 0.8963], ["O", 0.0276, 0.2892, 0.5698], ["O", 0.2601, 0.549, 0.9492], ["O", 0.7821, 0.8145, 0.8269], ["O", 0.1283, 0.605, 0.4628], ["Nb", 0.933, 0.2446, 0.9021], ["Nb", 0.8691, 0.6068, 0.7617], ["O", 0.1019, 0.4759, 0.7005], ["O", 0.3779, 0.3041, 0.5896], ["O", 0.234, 0.2126, 0.5451], ["O", 0.669, 0.0087, 0.9019], ["Nb", 0.3451, 0.4506, 0.923], ["O", 0.9882, 0.5271, 0.5401], ["O", 0.969, 0.3017, 0.9493], ["Sc", 0.4939, 0.0972, 0.707], ["Sc", 0.3359, 0.4112, 0.6295], ["Sc", 0.9, 0.2424, 0.6178], ["O", 0.381, 0.0442, 0.5834], ["O", 0.9895, 0.1006, 0.9217], ["O", 0.4108, 0.3245, 0.773]]}, "definitions": "The barrier for holes is the channel's valence edge less the insulator's, and that for electrons is the insulator's conduction edge less the channel's. By our own rule, the glass's valence edge passes over one filled level for every 20 anions, which in oxides usually puts it 0.2 to 0.7 eV under the highest, and with nitrogen can put it further. Its conduction edge passes over up to as many empty levels that are spread over fewer than ten atoms.", "run_times": ["r²SCAN and HSE06 on the channel's crystal in our DFT code (8 atoms): 52 s on 16 vCPUs (AMD EPYC).", "melt, quench and vibrations of the glass with PET-MAD, 6 runs (105 atoms): 1,361 to 3,015 s each on 4 vCPUs (AMD EPYC, Intel Xeon).", "r²SCAN relaxation of the glass in our DFT code, 6 runs (105 atoms): 196 to 977 s each on 16 vCPUs (AMD EPYC, Intel Xeon).", "levels of the glass in our DFT code, once with HSE06 and twice with dielectric-dependent PBE0, 6 runs (105 atoms): 303 to 821 s each on 16 vCPUs (AMD EPYC, Intel Xeon).", "melt and quench of the insulator on the channel with PET-MAD, 10 runs (249 atoms): 720 to 1,982 s each on 16 vCPUs (AMD EPYC, Intel Xeon).", "r²SCAN relaxation of the stack in our DFT code, 10 runs (249 atoms): 350 to 1,482 s each on 16 vCPUs (AMD EPYC, Intel Xeon)."]}